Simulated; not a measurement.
{"formula": "Nd2Sb", "space_group": "I4/mmm", "property": "relaxed structure and formation energy", "method": {"name": "r²SCAN+rVV10", "program": "our DFT code", "known_error": "On compounds with a large volume per atom in our tests, it missed measured formation enthalpies by 0.06 eV per atom and volumes by 1.7% on average. Its competing phases and elements may have used one too. Put on one zero, their energies agreed within 0.13 meV per atom in nine of ten, but about one magnetic run in fifty ended in another state."}, "notes": ["A learned potential took the relaxation's first steps, and DFT finished it. No distortion of lower symmetry was looked for, except any that an order of spins or orbitals brings, so the crystal may be unstable against one.", "The values with spin–orbit coupling rest on a further run, with no atom moved and the spins started along c. All the others leave it out. The coupling's change in the states at the Fermi level is from a coarse mesh of k-points, which in our tests left it up to 0.06 per eV per atom off.", "The hull is built from a list of measured and predicted phases of these elements, in the same method. Most of those were relaxed by a learned potential and then loosely by DFT, which in a few left the potential's cell as it was.", "The states at the Fermi level are averaged over about 0.1 eV.", "A label such as Nd1 counts that element's sites, in the structure's order.", "The formation energy is relative to double hcp Nd and rhombohedral Sb.", "Our list of phases has no other structure of this formula, so none was compared.", "Nd is calculated as trivalent, with its 4f electrons held in the core, so their moment and levels are left out. Its PAW file is pslibrary's, regenerated with an added f projector that was set by agreement with VASP.", "Holding 4f in the core leaves false steps in formation energy from one lanthanide to the next. The energy above the hull mostly cancels these steps. A frozen 4f shell overstates the lanthanides' contraction. In our r²SCAN tests against measured cells, insulators' volumes were typically 2% too large with Pr or Nd and 1 to 2% too small with Dy to Tm, against 0.5% too large with Y, La or Lu.", "Its values with spin–orbit coupling are our DFT code's without it, plus the changes that VASP finds in r²SCAN, since our DFT code can't add it with our PAW files that hold 4f electrons in the core."], "caution": "Some of these results are doubtful; see the notes after them.", "structure": {"cell": {"a": 4.538, "c": 17.75}, "sites": [["Nd", "4c", 0, 0.5, 0], ["Nd", "4e", 0, 0, 0.18], ["Sb", "4e", 0, 0, 0.3621]], "relaxed_in": "r²SCAN+rVV10", "before_relaxation": {"source": "a measured one from the Crystallography Open Database", "space_group": "I4/mmm", "cell": {"a": 4.513, "c": 17.582}, "sites": [["Nd", "4c", 0, 0.5, 0], ["Nd", "4e", 0, 0, 0.1791], ["Sb", "4e", 0, 0, 0.3621]]}}, "values": {"formation_energy_eV_per_atom": -1.04, "energy_above_hull_meV_per_atom": 0, "band_gap_eV": 0.0, "states_at_fermi_level_per_eV_per_atom": 0.84, "unenhanced_sommerfeld_coefficient_mJ_per_K2_per_mol_of_atoms": 1.99, "density_g_per_cm3": 7.45, "volume_Å3_per_atom": 30.46, "magnetic_order_without_4f_moments": "ferromagnetic", "kind_of_order_is_decided_in_this_method": true, "net_moment_without_4f_moments_μB_per_formula_unit": 0.73, "formation_energy_with_spin_orbit_eV_per_atom": -1.037, "band_gap_with_spin_orbit_eV": 0.0, "states_at_fermi_level_with_spin_orbit_per_eV_per_atom": 0.85, "dimensions_of_bonding": 3, "is_polar": false, "nearest_neighbours_Å": {"Nd–Nd": 3.21, "Nd–Sb": 3.23}, "neighbours": {"Nd1": "8 Nd (4 at 3.21 and 4 at 3.92 Å) and 4 Sb at 3.34 Å [distorted cuboctahedron]", "Nd2": "5 Sb (1 at 3.23 and 4 at 3.29 Å) and 8 Nd (4 at 3.92 and 4 at 4.06 Å)", "Sb": "9 Nd (1 at 3.23, 4 at 3.29 and 4 at 3.34 Å)"}, "lowest_mixture_of_other_formulas": [{"formula": "Nd5Sb3", "space_group": "P6_3/mcm", "share_of_atoms": 0.889, "formation_energy_eV_per_atom": -1.162, "structure_is_from": "the Materials Project"}, {"formula": "Nd", "share_of_atoms": 0.111}], "energy_above_that_mixture_meV_per_atom": -7}, "measured": ["Measured at 298 K: a = 4.513 Å and c = 17.582 Å (Zeitschrift für Kristallographie - New Crystal Structures 220, 529, 2005; COD 8102928). The relaxed volume is 2.1% larger. In the measured cell, the relaxed fractional coordinates put every atom within 0.02 Å of its measured place.", "Measured: volume 29.85 Å³/atom (298 K, diffraction)."], "notes_on_the_results": {"notes": ["Its only moments lie outside the 4f shells of Nd. The real crystal's order would be set by the 4f moments, which are left out.", "The relaxed crystal is itself among the listed phases, one from the Materials Project, and the Materials Project or the COD lists a sample in its space group.", "DFT often gives a metal weak moments, outside its 4f shells, that the real one lacks, so this one's may not be real."]}, "run_times": {"relaxation_and_ground_state": ["Our DFT code, r²SCAN+rVV10 single point, 7 runs (6 atoms): from 7 s (243 k-points, light settings) to 36 s (512 k-points, spin-polarised) on 4 vCPUs (AMD EPYC), summing to 1.9 min.", "Our DFT code, r²SCAN+rVV10 single point, 6 runs (12 atoms, 144 k-points, spin-polarised, light settings): 9 to 46 s each on 16 vCPUs (AMD EPYC), summing to 2.0 min.", "Our DFT code, r²SCAN+rVV10 relaxation, 2 runs (6 atoms, 4 steps): 7 s (512 k-points) and 22 s (243 k-points, spin-polarised) on 16 vCPUs (AMD EPYC).", "Our DFT code, r²SCAN+rVV10 single point (6 atoms, 288 k-points, spin-polarised, light settings): 46 s on 4 vCPUs (AMD EPYC).", "Our DFT code, r²SCAN+rVV10 single point with band energies (6 atoms, 512 k-points, bands at 127 k-points, spin-polarised): 13 s on 16 vCPUs (AMD EPYC)."]}}